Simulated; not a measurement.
{"formula": "Sr2BiMgO6", "space_group": "P2_1/c", "property": "electric field gradients and quadrupole couplings", "method": {"name": "r²SCAN", "program": "dft", "known_error": "In our tests on 74 crystals, none a known magnet or with a U, 83 quadrupole couplings lay typically 10% from the measured ones, but small ones can be far off, and in four salts with nearly degenerate d orbitals Fe's Mössbauer splittings were mostly 1.6 to 3 times too large."}, "notes": ["The gradients are for atoms at rest. Vzz is the tensor's principal value of largest size. A coupling is the size of eQVzz/h, for the isotope's tabulated quadrupole moment Q (Stone, IAEA, INDC(NDS)-0833, 2021, and for Bi arXiv:2503.19488). A site's number counts its element's sites in the structure's order. The gradients are calculated with harder PAW data than usual, which can change the gradients at elements other than Bi by about a tenth.", "Spin–orbit coupling is left out, which can move the gradients at and beside Bi. In our tests it moved some heavy elements' by next to nothing, and Bi's in Bi₂Se₃ by over half.", "The gradients are those of the magnetic state, whose order, uneven filling of the orbitals or slight distortion can give a site a gradient or an asymmetry that the structure's symmetry forbids. Where it makes a site's atoms differ, the largest is given. An NQR line leaves out the hyperfine field of that order, which would split it.", "The remaining notes are on the crystal's structure and ground state.", "r²SCAN can give a metal moments that are too large, or that the real one lacks, and can choose the wrong order."], "caution": "Some of these results are doubtful; see the notes after them.", "values": {"sites": {"Sr": {"Vzz_1e21_V_per_m2": -4.09, "asymmetry": 0.45, "isotope": "87Sr", "quadrupole_coupling_size_MHz": 30.2, "highest_NQR_line_MHz": 4.95}, "Bi": {"Vzz_1e21_V_per_m2": 2.78, "asymmetry": 0.19, "Vzz_axis": "at 40° to its shortest bond (to O)", "isotope": "209Bi", "quadrupole_coupling_size_MHz": 28.3, "highest_NQR_line_MHz": 4.71}, "Mg": {"Vzz_1e21_V_per_m2": 0.17, "asymmetry": 0.53, "isotope": "25Mg", "quadrupole_coupling_size_MHz": 0.805, "highest_NQR_line_MHz": 0.23}, "O1": {"Vzz_1e21_V_per_m2": 7.28, "asymmetry": 0.43, "isotope": "17O", "quadrupole_coupling_size_MHz": 4.5, "highest_NQR_line_MHz": 1.31}, "O2": {"Vzz_1e21_V_per_m2": 7.1, "asymmetry": 0.12, "isotope": "17O", "quadrupole_coupling_size_MHz": 4.39, "highest_NQR_line_MHz": 1.31}, "O3": {"Vzz_1e21_V_per_m2": 7.23, "asymmetry": 0.14, "isotope": "17O", "quadrupole_coupling_size_MHz": 4.47, "highest_NQR_line_MHz": 1.34}}}, "structure": {"cell": {"a": 5.796, "b": 5.759, "c": 9.958, "beta": 125.2}, "sites": [["Sr", "4e", 0.2577, 0.0274, 0.7516], ["Bi", "2a", 0, 0, 0], ["Mg", "2d", 0.5, 0, 0.5], ["O", "4e", 0.1811, 0.0142, 0.2511], ["O", "4e", 0.2578, 0.7201, 0.0372], ["O", "4e", 0.3157, 0.2217, 0.036]], "relaxed_in": "r²SCAN", "starting_structure": "a calculated one from the Alexandria database"}, "ground_state": {"method": "r²SCAN", "program": "dft", "energy_above_hull_meV_per_atom": 87, "magnetic_order": "ferromagnetic", "kind_of_order_is_decided_in_this_method": false}, "notes_on_the_results": {"notes": ["By Löwdin's projections, Bi's p orbital along the axis of Vzz holds 0.57 electrons, and the two across it 0.57 each on average. These counts move charge from anions to cations, so they compare only between sites with like neighbours, and to about 0.03 electron. In our tests an imbalance of under 0.2 electron followed the gradient poorly.", "At Sr, Mg, O1, O2 and O3, a coarser mesh of k-points may change the gradient by up to a quarter, or by 0.04 × 10²¹ V/m² where it is small.", "The remaining notes are on the crystal's structure and ground state.", "The magnetic order is undecided, since the lowest states are too close to rank with confidence.", "The crystal's carriers and moments are those of holes in its anions' p bands. A functional without exact exchange spreads such holes too far, and so can a hybrid on the same symmetric structure. A real crystal would probably trap them, on single anions or in bonds between two, and not be a magnetic metal."]}, "run_times": {"this_property": ["r²SCAN single point with electric field gradients, 2 runs (20 atoms, spin-polarised, 800 eV cutoff): 88 s (350 k-points) and 5.7 min (672 k-points) on 16 vCPUs.", "r²SCAN single point (20 atoms, 336 k-points, spin-polarised): 80 s on 16 vCPUs (AMD EPYC).", "Together these used 2.3 vCPU-hours."]}}